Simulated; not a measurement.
{"property": "migration barrier of a dopant or an impurity", "host": "SiGe", "host_structure": "ordered zinc-blende", "guest": "Zn", "defect": "interstitial Zn", "charge": 2, "unpaired_electrons": 0, "choice_of_charge": "A rough first look in r²SCAN tried the charges +2 and 0. This one was taken as the lowest of those over part of the gap. It needn't be the stable one at a given Fermi level.", "definition": "The highest point of the lowest path that was found on which the guest can travel without end in at least one direction, counted from the defect's lowest form (a form is a relaxed local minimum), at a fixed charge and spin. As for diffusion in equilibrium, the path needn't pass through that form, though a guest that starts there has to get out of it first. The guest may take a host atom's site while that atom stays beside it (within 3.3 Å for the lowest form, unless the path has a lower one, and about 4.7 Å on the way, or 0.3 Å more in the larger cell). It leaves out the energy to form the defect, and any trapping at others.", "method": "Plane-wave PAW DFT in our DFT code, on the host's r²SCAN lattice, with the supercell fixed and all atoms free. Forms were relaxed from many starts and joined by climbing-image elastic bands, in r²SCAN at 420 eV, in 64 sites with 2×2×2 k-points. The search then went on from its low forms and hops in 216 sites with one mean-value k-point. In all it took 43 relaxations and 10 bands in r²SCAN. r²SCAN's barrier is from single points on the deciding structures, at 520 eV with 2×2×2 k-points. HSE06's adds to each of those the change from r²SCAN to HSE06 in the 64-site cell, where both relaxed the forms and the bands. HSE06 had no search of its own. The barrier has no spin polarisation. Single points at 420 eV, with the searches' k-points, then tested the lowest form and the highest saddle against r²SCAN's triplet and, if that lay under 2.5 eV above, against a start with opposite spins. Warnings about magnetism can come from those. A charged cell has a uniform background, and no correction, which would nearly cancel in a barrier. There is no zero-point, thermal, spin–orbit or added dispersion term.", "known_errors": "Against measured barriers of interstitials, r²SCAN missed 13 in covalent semiconductors, mostly silicon, by 0.11 eV on average (at worst 0.75 too low); 5 of H, Li and He in TiO₂, SnO₂ and In₂O₃ by 0.42 eV on average (at worst 1.15 too low); and 10 loosely measured ones, most in nitrides, by 0.43 eV on average (at worst 1.15 too low). HSE06 did about as well. None was of a halogen or in HfO₂, ZrO₂ or Al₂O₃, and a measured barrier can include trapping or be along a harder direction. The search can miss a lower form or path. A second one, with other random starts and twice the effort, moved 3 of 97 barriers by over 0.1 eV. VASP, on the same structures, came within 0.02 eV of 18 r²SCAN barriers of closed-shell defects in hosts with a gap, on average, and 0.11 at worst.", "migration_barrier_eV": {"r2SCAN": 0.33, "HSE06": 0.39}, "r2SCAN_barrier_is_for_travel": "in all three dimensions", "directions": {"about": "These are r²SCAN's as relaxed, and those by extent count from form A. Directions and planes are in the conventional cell, and stand for their equivalents, which together may span more dimensions than one path does. All but the lowest had a lighter search, and so are upper bounds.", "r2SCAN_barriers_by_extent_of_travel_eV": {"in all three dimensions": 0.35}}, "path": {"about": "Structures and energies here are r²SCAN's as relaxed, before the final single points, and energies count from form A. A letter stands for all of a form's copies by symmetry, and a hop may be taken either way. Up to five of the lowest forms are listed, with those on the path. Other atoms than those named may lie well off their sites.", "forms": {"A": {"r2SCAN_energy_eV": 0.0, "is": "Zn between the sites. Nearest to the guest are 4 Si at 2.50 Å and 6 Ge at 2.82 to 2.83 Å."}, "B": {"r2SCAN_energy_eV": 0.11, "is": "Zn between the sites. Nearest to the guest are 4 Ge at 2.51 Å and 6 Si at 2.82 to 2.83 Å."}}, "hops": [{"hop": 1, "between": ["B", "A"], "largest_moves": "Zn by 2.4 Å", "r2SCAN_energies_along_it_eV": [0.11, 0.25, 0.35, 0.29, 0.13, 0.0], "is_the_highest": true}], "a_sequence_of_hops_that_repeats": [1, 1], "at_the_highest_saddle": "Nearest to the guest are 3 Ge at 2.45 Å and 3 Si at 2.46 Å."}, "r2SCAN_as_relaxed_by_sites_in_the_supercell_eV": {"64": 0.31, "216": 0.35, "64, for the larger cell's form and saddle": 0.31}, "structures": {"about": "The cells are the host's r²SCAN ones. The atoms are those within 4.5 Å of the guest, in Å from it, as r²SCAN relaxed them. The saddle needn't lie beside the lowest form.", "space_group": "F-43m (216)", "conventional_cell_ang": [[5.545, 0.0, 0.0], [0.0, 5.545, 0.0], [0.0, 0.0, 5.545]], "supercell_ang": [[0.0, 0.0, 16.635], [16.635, 0.0, 0.0], [0.0, 16.635, 0.0]], "lowest_form": ["Zn 0.00 0.00 0.00", "Si -1.44 -1.44 1.44", "Si -1.44 1.45 -1.44", "Si 1.45 -1.44 -1.44", "Si 1.45 1.45 1.44", "Ge -2.82 0.00 0.00", "Ge 0.00 -2.82 0.00", "Ge 0.00 0.00 2.82", "Ge 0.01 0.01 -2.83", "Ge 0.01 2.83 0.00", "Ge 2.83 0.01 0.00"], "highest_saddle": ["Zn 0.00 0.00 0.00", "Ge -0.83 2.15 0.83", "Ge 2.15 -0.83 0.83", "Ge -0.83 -0.83 -2.15", "Si 0.64 0.64 2.28", "Si -2.28 0.64 -0.64", "Si 0.64 -2.28 -0.64", "Ge 1.99 1.99 -1.99", "Si 0.62 3.42 -0.62", "Si 3.42 0.62 -0.62", "Si 0.62 0.62 -3.42", "Si -2.16 -2.16 2.16", "Ge -3.58 -0.79 0.79", "Ge -0.79 -0.79 3.58", "Ge -0.79 -3.58 0.79"]}, "warnings_in_any_run_including_those_set_aside": {"cutoff_below_recommended": "The cutoff of 420 eV is below the recommended 500 eV.", "neb_end_point": "The first end point is at least 0.101 eV higher than another geometry on the same side of the energy maximum, so the barrier from this end point is underestimated.", "lost_moment": "An atom or the cell lost its initial magnetic moment."}, "run_times": ["a first look at one charge, with several r²SCAN relaxations side by side, in our DFT code (65 atoms): 413 s on 16 vCPUs (AMD EPYC).", "a stretch of the search, which is many r²SCAN relaxations and elastic bands, in our DFT code, 3 runs (65 to 217 atoms): 252 to 1,881 s each on 16 vCPUs (AMD EPYC).", "r²SCAN single point, in our DFT code, 2 runs (65 atoms): 44 to 76 s each on 16 vCPUs (AMD EPYC).", "r²SCAN single point, at the higher cutoff and on the finer mesh, in our DFT code, 3 runs (217 atoms): 283 to 356 s each on 16 vCPUs (AMD EPYC).", "relaxations in r²SCAN and then in HSE06, in our DFT code, 2 runs (65 atoms): 139 to 163 s each on 16 vCPUs (AMD EPYC).", "elastic bands in r²SCAN and then in HSE06, with their ends' relaxations, in our DFT code (65 atoms): 506 s on 16 vCPUs (AMD EPYC).", "HSE06 single point, in our DFT code (65 atoms): 134 s on 16 vCPUs (AMD EPYC).", "r²SCAN single points that test a closed shell against spin-polarised states, in our DFT code (217 atoms): 674 s on 16 vCPUs (AMD EPYC).", "r²SCAN and HSE06 single points that test a closed shell against spin-polarised states, in our DFT code, 2 runs (65 atoms): 745 to 871 s each on 16 vCPUs (AMD EPYC)."]}